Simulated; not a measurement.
{"formula": "KCuSnTe3", "space_group": "P2_1/m", "property": "Bader charges", "method": {"name": "r²SCAN+rVV10, with Bader's analysis of the density", "program": "our DFT code", "known_error": "In our tests on over 100 crystals, our DFT code's and VASP's mean charges of an element differed by 0.01 e in the median, and by about 0.3 e at most, in perchlorates, where our DFT code's match a calculation with all the electrons."}, "notes": ["Sites are numbered by element in the order of the structure's list, and are given only where an element's atoms differ by 0.05 e or more.", "A Bader charge is not an oxidation state: in a salt it's usually smaller, and in an alloy it also counts how the atoms share the space.", "Our own script averages the atoms' charges, and gives any maximum of the density on a bond between two like atoms of a non-metal or metalloid to those atoms.", "Electrons between the atoms, as in an electride, count as an atom's unless the density has a maximum there.", "The values leave out spin–orbit coupling.", "The remaining notes are on the crystal's structure and ground state.", "r²SCAN+rVV10 puts Cu's and Ag's filled d levels too high, so such a compound's gap is typically 0.6 to 1.1 eV too narrow, and can close."], "values": {"mean_charges_e": {"K": 0.8, "Cu": 0.19, "Sn": 0.91, "Te": -0.63}, "charges_of_unlike_sites_e": {"Te1": -0.52, "Te2": -0.66, "Te3": -0.72}, "mean_basin_volumes_Å3": {"K": 22.4, "Cu": 15.1, "Sn": 20.7, "Te": 42.7}}, "structure": {"cell": {"a": 9.726, "b": 4.248, "c": 9.727, "beta": 108.99}, "sites": [["K", "2e", 0.241, 0.25, 0.1945], ["Cu", "2e", 0.5674, 0.25, 0.0641], ["Sn", "2e", 0.146, 0.25, 0.6706], ["Te", "2e", 0.4639, 0.25, 0.7859], ["Te", "2e", 0.8315, 0.25, 0.5414], ["Te", "2e", 0.8541, 0.25, 0.1179]], "relaxed_in": "r²SCAN+rVV10", "starting_structure": "a calculated one from the Alexandria database"}, "ground_state": {"method": "r²SCAN+rVV10", "program": "our DFT code", "energy_above_hull_meV_per_atom": 36, "magnetic_order": "none"}, "notes_on_the_results": {"notes": ["The remaining notes are on the crystal's structure and ground state.", "Spin–orbit coupling takes the ground state's density of states at the Fermi level from 0.10 to 0.12 per eV per atom."]}, "run_times": {"this_property": ["Our DFT code, r²SCAN+rVV10 single point with Bader charges (12 atoms, 240 k-points): 20 s on 16 vCPUs (Intel Xeon)."]}}